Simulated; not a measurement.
{"formula": "Mg4Ir2GaSi", "space_group": "P-6m2", "property": "Bader charges", "method": {"name": "r²SCAN, with Bader's analysis of the density", "program": "our DFT code", "known_error": "In our tests on over 100 crystals, our DFT code's and VASP's mean charges of an element differed by 0.01 e in the median, and by about 0.3 e at most, in perchlorates, where our DFT code's match a calculation with all the electrons."}, "notes": ["A Bader charge is not an oxidation state: in a salt it's usually smaller, and in an alloy it also counts how the atoms share the space.", "Our own script averages the atoms' charges, and gives any maximum of the density on a bond between two like atoms of a non-metal or metalloid to those atoms.", "Electrons between the atoms, as in an electride, count as an atom's unless the density has a maximum there.", "The values leave out spin–orbit coupling."], "values": {"mean_charges_e": {"Mg": 1.55, "Ir": -3.19, "Ga": 0.03, "Si": 0.15}, "mean_basin_volumes_Å3": {"Mg": 6.3, "Ir": 37.3, "Ga": 17.9, "Si": 18.6}}, "structure": {"cell": {"a": 4.228, "c": 8.808}, "sites": [["Mg", "2g", 0, 0, 0.3326], ["Mg", "2h", "1/3", "2/3", 0.167], ["Ir", "1a", 0, 0, 0], ["Ir", "1d", "1/3", "2/3", 0.5], ["Ga", "1e", "2/3", "1/3", 0], ["Si", "1f", "2/3", "1/3", 0.5]], "relaxed_in": "r²SCAN", "starting_structure": "a calculated one from the Open Quantum Materials Database"}, "ground_state": {"method": "r²SCAN", "program": "our DFT code", "energy_above_hull_meV_per_atom": 17, "magnetic_order": "none"}, "run_times": {"this_property": ["Our DFT code, r²SCAN single point with Bader charges (8 atoms, 864 k-points): 23 s on 4 vCPUs (AMD EPYC)."]}}